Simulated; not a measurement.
{"film": "amorphous Ga–Zn oxide (Ga:Zn = 1:2)", "defect": "an oxygen vacancy", "method": "Plane-wave PAW DFT in VASP 6.6.1, with the potentials In_d, Ga_d_GW, Zn, O and H, at 450 eV, in a periodic amorphous cell of about 72 metal atoms, made self-consistent at the one k-point (¼, ¼, ¼). Each run begins with a rough one in PBEsol, which in a charged cell gives a BRMIX warning, as it starts from neutral atoms. Every run is a single point at a structure that r²SCAN relaxed in our DFT code, in a cell that a learned potential had quenched. A defect's structure is a minimum from a search about one site. It needn't be the lowest there, nor its charge the stable one. The cell has one defect for about 100 O, and a uniform background cancels any charge. Its O are matched to the perfect film's by the least movement, which also names any vacant site, and a distance from the defect is from the nearest of that site and its H. r²SCAN and LAK are meta-GGAs, and HSE06 is a screened hybrid. A quadrupole coupling, as NMR sees it, is C_Q = eQV_zz/h, where V_zz is the largest principal value in size of the electric field gradient at the nucleus, with the atoms at rest and no spin. η is that tensor's asymmetry, from 0 to 1, and near 1 the sign of C_Q means little. Q is 2.85783 for ²H, −25.58 for ¹⁷O, 772 for ¹¹⁵In, 107 for ⁷¹Ga and 122 for ⁶⁷Zn, in mb (Pyykkö, Mol. Phys. 116, 1328, 2018), the last good to 8%. The cores are frozen, so their polarisation is left out. The atoms described are any H, any hydroxyl's O, the nearest metal to any H on metal and, where electrons are trapped, the nearby metal or pair of metals whose spheres gain most s electrons in r²SCAN. Beside an H, those must also match the metals that hold the electrons in our DFT code. If that leaves no O or no metal, the most changed one is added, which is that within 4 Å whose 1s level the defect moves most, up or down. In, Ga and Zn count as bonded to O within 2.65, 2.35 and 2.5 Å, and to H within 2.45, 2.2 and 2.25, and H to O within 1.3.", "film's_making": "The film is modelled by 7 cubic, periodic and stoichiometric cells of 156 atoms, with no surface and no hydrogen of their own. A learned potential cooled each from a melt, at 30 K/ps from 1,900 to 700 K, at no pressure. Most compositions were cooled more slowly, but those like this one then tend to crystallise. 1 more of this film's cells was dropped for beginning to crystallise. r²SCAN relaxed the cells to zero pressure, though a cube keeps a shear stress of about 1 GPa, and aged them: it put a vacancy (neutral, and +2) or a proton at each O, or a hydride beside each metal atom, relaxed, undid that and relaxed again, and kept any form that was over 0.04 eV lower with no O–O or metal–metal bond. A wider search can still find lower ones. A sputtered or ALD film isn't made so, and its structure may differ.", "known_errors": "Against PySCF's r²SCAN with all electrons in 11 small molecules, the gradients at In, Ga and Zn were on average 10 to 12% too small with the usual potentials, and 2 to 4% with semicore ones, which free the next s and p shells. With either they were about 4% too small at O, and 3% too large at H. In four cells of amorphous InGaZnO₄, semicore potentials raised In's by 10%, Ga's by 9% and Zn's by 4%. No value here is corrected for that. In five defects' cells with the usual potentials, a cutoff of 600 eV or four k-points moved an element's in r²SCAN by under 1% on average. No larger cell was tried, and no second code has repeated a film.", "lab_check": "Against seven measured couplings of Zn, Ga and O in crystalline oxides and hydroxides, r²SCAN's median miss was 20%, which misses our bar of 15%, LAK's 20% and HSE06's 18%. r²SCAN's were 20 to 26% too small at three Ga, 43% at the one Zn, and up to 17% too large at three O. With semicore potentials, which we tried afterwards, its median miss was 18%. We found none at In or H, or in a film.", "series": "Quadrupole couplings: oxygen vacancies in amorphous Ga–Zn oxide (Ga:Zn = 1:2)", "cell": {"name": "cell 6, site 147", "atoms_with_no_defect": "Ga24 Zn48 O84", "side_Å": 12.54, "film's_density_g/cm³": 5.14}, "charge": "0", "metals_about_the_vacant_site_in_the_perfect_film": "GaZn2", "atoms_within_4_Å_of_the_defect_or_described_below,_by_their_numbers_in_this_cell,_xyz_in_Å": "the vacant site: 0.00 0.00 0.00; Ga 21: 0.44 -1.25 -0.68; Zn 35: -1.42 0.36 -0.36; Zn 32: -0.12 0.51 2.00; O 92: 2.00 -1.64 0.29; O 135: -1.84 1.25 1.36; O 125: 1.03 -1.28 -2.52; O 152: -2.85 -0.94 -0.29; O 142: -0.69 -2.80 -1.00; O 94: 2.63 1.58 0.22; O 84: -2.12 1.77 -1.58; Ga 4: 3.11 -0.14 0.79; Zn 57: -0.45 2.65 -2.05; O 114: 0.33 2.35 2.46; Ga 16: -2.32 -2.54 0.47; Zn 55: 1.54 2.95 1.01; O 128: -0.12 3.50 0.09; O 110: -0.34 -0.72 3.44; Zn 48: 1.22 0.50 -3.36; Ga 7: -1.33 3.06 1.47; O 96: 2.65 -0.03 2.55; Zn 26: -0.64 -2.24 -2.93; O 102: 1.48 2.41 -2.46; Zn 34: -3.31 0.12 2.02; Ga 5: 3.02 2.05 -1.52; O 108: -1.08 -3.50 1.52", "nuclei": [{"nucleus": "¹⁷O of atom 135", "is": "the most changed O within 4 Å", "neighbours_(and_how_many_O_each_metal_has)": "Ga at 1.88 Å (5 O), Zn at 1.97 Å (4 O), Zn at 1.98 Å (3 O), Zn at 1.98 Å (3 O)", "from_the_defect_Å": 2.61, "in_the_perfect_film": "Ga at 1.86 Å (5 O), Zn at 1.95 Å (4 O), Zn at 1.97 Å (4 O), Zn at 2.05 Å (4 O)", "moved_from_there_Å": 0.16, "in_the_perfect_film_in_r²SCAN": {"C_Q_MHz": -3.14, "η": 0.32}, "C_Q_MHz": {"r²SCAN": 3.09, "LAK": 2.94, "HSE06": 3.15}, "η": {"r²SCAN": 0.46, "LAK": 0.46, "HSE06": 0.53}}, {"nucleus": "⁷¹Ga of atom 21", "is": "a metal with a share of the trapped electrons", "neighbours": "O at 1.89, 1.93 and 1.94 Å; nearest metal Zn at 2.47 Å", "from_the_defect_Å": 1.49, "in_the_perfect_film": "O at 1.81, 1.84, 1.87 and 1.88 Å; nearest metal Zn at 2.68 Å", "moved_from_there_Å": 0.34, "s_electrons_gained_in_r²SCAN": 0.1, "in_the_perfect_film_in_r²SCAN": {"C_Q_MHz": 15.0, "η": 0.88}, "C_Q_MHz": {"r²SCAN": 17.5, "LAK": 18.2, "HSE06": 18.1}, "η": {"r²SCAN": 0.88, "LAK": 0.96, "HSE06": 0.93}}, {"nucleus": "⁶⁷Zn of atom 35", "is": "a metal with a share of the trapped electrons", "neighbours": "O at 1.93, 1.98 and 1.99 Å; nearest metal Ga at 2.47 Å", "from_the_defect_Å": 1.51, "in_the_perfect_film": "O at 1.88, 1.93, 1.96 and 1.97 Å; nearest metal Zn at 2.82 Å", "moved_from_there_Å": 0.47, "s_electrons_gained_in_r²SCAN": 0.05, "in_the_perfect_film_in_r²SCAN": {"C_Q_MHz": 15.9, "η": 0.57}, "C_Q_MHz": {"r²SCAN": 9.7, "LAK": 10.2, "HSE06": 10.3}, "η": {"r²SCAN": 0.13, "LAK": 0.26, "HSE06": 0.28}}], "other_atoms_within_4_Å": {"columns": "the atom (and its neighbours), its distance from the defect in Å, C_Q in MHz in the perfect film in r²SCAN, the same here in r²SCAN, LAK and HSE06, and η here in r²SCAN", "rows": ["Zn 32 (3 O, was 4 O) 2.07 20.0 26.1 26.3 26.4 0.73", "O 92 (Ga3) 2.60 5.81 5.74 5.43 5.96 0.24", "O 125 (GaZn3) 3.01 2.14 2.09 2.03 2.10 0.83", "O 152 (GaZn2) 3.01 4.53 3.79 3.62 3.92 0.60", "O 142 (Ga2Zn2) 3.05 -4.66 4.47 -4.20 4.62 0.97", "O 94 (Ga2Zn) 3.08 5.78 5.54 5.13 5.73 0.58", "O 84 (GaZn3) 3.18 -2.82 -3.61 -3.45 -3.74 0.50", "Ga 4 (4 O) 3.21 21.6 18.9 18.8 19.5 0.96", "Zn 57 (5 O) 3.38 -22.5 -23.3 -23.8 -24.1 0.78", "O 114 (GaZn3) 3.42 1.37 1.44 1.40 1.44 0.39", "Ga 16 (5 O) 3.47 28.4 26.1 26.3 27.0 0.87", "Zn 55 (4 O) 3.48 -13.0 13.5 13.8 13.6 0.61", "O 128 (GaZn3) 3.51 -2.31 -2.44 -2.31 -2.60 0.40", "O 110 (GaZn3) 3.53 3.10 3.43 3.34 3.51 0.64", "Zn 48 (5 O) 3.61 11.1 12.7 13.0 13.0 0.15", "Ga 7 (5 O) 3.64 -8.2 -9.0 -9.1 -9.5 0.98", "O 96 (GaZn2) 3.68 4.71 -4.25 -3.99 -4.44 0.97", "Zn 26 (4 O) 3.74 30.5 28.9 29.3 29.1 0.36", "O 102 (GaZn3) 3.75 2.19 2.27 2.13 2.38 0.86", "Zn 34 (4 O) 3.88 18.6 20.5 20.9 21.0 0.40", "Ga 5 (4 O) 3.96 10.6 -11.3 -11.3 -11.8 0.74", "O 108 (Ga2Zn) 3.97 4.87 4.95 4.56 5.19 0.77"]}, "run_times": ["r²SCAN ground state, with core levels and field gradients, in VASP, 2 runs (155 to 156 atoms): 522 to 534 s each on 16 vCPUs (AMD EPYC, Intel Xeon).", "LAK ground state, with core levels and field gradients, in VASP (155 atoms): 674 s on 16 vCPUs (AMD EPYC).", "HSE06 ground state, with core levels and field gradients, in VASP (155 atoms): 2,461 s on 16 vCPUs (Intel Xeon)."]}